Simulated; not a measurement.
{"formula": "Hf3ZrO8", "space_group": "P1", "property": "lattice thermal conductivity", "of": {"temperature_K": 300}, "method": {"name": "the phonons' Boltzmann equation with three-phonon, four-phonon and isotope scattering, and wave-like tunnelling between branches, on forces from r²SCAN", "program": "The DFT code, phono3py 4.13 and FourPhonon 1.3, with our own scripts for the force constants", "known_error": "In our test of r²SCAN near 300 K on 44 crystals that are bonded in three dimensions, it lay typically 13% above single crystals' measured values and 50% above polycrystals', and one in ten was off by a factor of 2."}, "notes": ["The conductivity is the ordered model's. Scattering by disorder is left out, so the disordered alloy's may be several times lower, above all where it mixes unlike masses.", "The conductivity is a mean over directions, for the perfect lattice as it is at 0 K, whether or not that survives to this temperature.", "The force constants were fitted to the forces in 296 randomly displaced supercells, with Born charges found by perturbation theory with r²SCAN.", "The strongest bonds set the cubic forces' share, which says little of a loosely held atom.", "The carriers' medians are weighted by the heat that each mode carries, and that of the free path needn't be the product of the other two. These medians follow whichever modes still carry the heat, so more scattering can raise them.", "Branches are counted from the lowest at each wavevector.", "The phonons' mesh has 729 wavevectors, and a listed mode's share of the heat is that of all its equivalent wavevectors together. The modes nearest Γ also stand for the longer waves that the mesh misses, so their shares, and those of the lowest frequencies, depend on the mesh.", "Tunnelling between branches is in the conductivity, and is left out of the shares of the heat and of the medians. Tunnelling isn't calculated again for any figure in grains, with one isotope or without four-phonon scattering.", "The grains' walls are taken to scatter every phonon.", "Wavevectors q are in the reciprocal axes of the conventional cell.", "The values leave out spin–orbit coupling.", "The remaining notes are on the crystal's structure and ground state.", "The gap in r²SCAN is typically 20 to 30% too narrow, by our tests."], "structure": {"cell": {"a": 5.041, "b": 5.069, "c": 5.256, "alpha": 90.09, "beta": 90.01, "gamma": 90.15}, "sites": [["Hf", "1a", 0, 0, 0], ["Hf", "1a", 0, 0.5007, 0.4353], ["Hf", "1a", 0.5346, 0.5004, 0.9356], ["Zr", "1a", 0.5329, 0.0008, 0.4989], ["O", "1a", 0.1954, 0.1417, 0.3358], ["O", "1a", 0.2008, 0.6429, 0.1035], ["O", "1a", 0.3369, 0.1406, 0.8374], ["O", "1a", 0.3373, 0.6371, 0.6027], ["O", "1a", 0.7301, 0.2514, 0.1981], ["O", "1a", 0.7312, 0.7498, 0.2353], ["O", "1a", 0.8069, 0.2504, 0.7001], ["O", "1a", 0.8076, 0.7491, 0.7367]], "relaxed_in": "r²SCAN", "starting_structure": "an ordered model of a disordered alloy, made by putting other elements into a structure from the Materials Project or the Crystallography Open Database and relaxing it with the learned potential PET-OMat"}, "values": {"conductivity_W_per_m_K": 9.4, "conductivity_by_axis_W_per_m_K": {"a": 8.7, "b": 10, "c": 9.3}, "isotopically_pure_conductivity_W_per_m_K": 9.4, "conductivity_in_100_nm_grains_W_per_m_K": 5.9, "lattice_thermal_diffusivity_mm2_per_s": 3.3, "isochoric_heat_capacity_MJ_per_m3_K": 2.8, "heat_carriers": {"median_free_path_nm": 52, "median_speed_km_per_s": 3.0, "median_lifetime_ps": 15, "percent_of_heat_capacity_that_carries_half_the_heat": 0.87}, "frequency_below_which_heat_is_carried_cm-1": {"50%": 66, "90%": 242}, "percent_of_heat_by_frequency_cm-1": {"0 to 50": 35, "50 to 100": 37, "100 to 150": 9, "150 to 200": 7, "200 to 250": 2, "250 to 300": 2, "300 to 350": 1, "350 to 400": 2, "400 to 450": 2, "over 450": 3}, "percent_of_heat_by_branch": {"1": 23, "2": 31, "3": 21, "4": 1, "5": 1, "6": 2, "7 to 36": 20}, "modes_that_carry_the_most_heat": [{"branch": 3, "at": "q = (0, 1/9, 0)", "equivalent_wavevectors": 2, "frequency_cm-1": 48, "speed_km_per_s": 6.3, "lifetime_ps": 50, "percent_of_heat": 3.6}, {"branch": 3, "at": "q = (1/9, 0, 0)", "equivalent_wavevectors": 2, "frequency_cm-1": 48, "speed_km_per_s": 6.4, "lifetime_ps": 40, "percent_of_heat": 2.9}, {"branch": 3, "at": "q = (0, 0, 1/9)", "equivalent_wavevectors": 2, "frequency_cm-1": 46, "speed_km_per_s": 6.4, "lifetime_ps": 33, "percent_of_heat": 2.3}, {"branch": 2, "at": "q = (0, 1/9, −1/9)", "equivalent_wavevectors": 2, "frequency_cm-1": 38, "speed_km_per_s": 3.5, "lifetime_ps": 85, "percent_of_heat": 1.6}, {"branch": 2, "at": "q = (1/9, 0, 1/9)", "equivalent_wavevectors": 2, "frequency_cm-1": 37, "speed_km_per_s": 3.4, "lifetime_ps": 86, "percent_of_heat": 1.5}, {"branch": 1, "at": "q = (1/9, 0, 0)", "equivalent_wavevectors": 2, "frequency_cm-1": 23, "speed_km_per_s": 3.2, "lifetime_ps": 83, "percent_of_heat": 1.5}, {"branch": 2, "at": "q = (1/9, 0, 0)", "equivalent_wavevectors": 2, "frequency_cm-1": 27, "speed_km_per_s": 3.6, "lifetime_ps": 65, "percent_of_heat": 1.5}, {"branch": 2, "at": "q = (0, 0, 1/9)", "equivalent_wavevectors": 2, "frequency_cm-1": 27, "speed_km_per_s": 3.6, "lifetime_ps": 66, "percent_of_heat": 1.5}], "heat_capacity_weighted_anharmonic_linewidth_percent_of_frequency": 1.8, "cubic_forces_at_classical_thermal_displacements_percent_of_harmonic": 12, "four_phonon_percent_of_heat_carrying_phonons_scattering": 3, "tunnelling_percent_of_conductivity": 4}, "ground_state": {"method": "r²SCAN", "program": "dft", "energy_above_hull_meV_per_atom": 20, "magnetic_order": "none"}, "notes_on_the_results": {"notes": ["The conductivity would be 3% higher without four-phonon scattering, and unchanged in the relaxation-time approximation.", "Our own correction for the longest sound waves, which phono3py's mesh samples poorly, gives 14% of the conductivity.", "A separate calculation of its harmonic spectrum, by frozen waves, found no imaginary mode at its own wavevectors."]}, "run_times": {"this_property": ["Drawing of randomly displaced supercells: 3 s on 4 vCPUs (Intel Xeon).", "r²SCAN single point, 72 runs: from 10 s (48 atoms, 12 k-points) to 20 s (60 atoms, 12 k-points) on 16 vCPUs (AMD EPYC), summing to 17 min.", "r²SCAN single point, 228 runs: from 10 s (36 atoms, 2×2×2 k-mesh) to 38 s (60 atoms, 6 k-points) on 4 vCPUs (AMD EPYC), summing to 84 min.", "r²SCAN DFPT permittivity and Born charges with their ground state (12 atoms, 90 k-points, 90-point k-mesh for the density and further k-points of its own for the field's response): 11 s on 16 vCPUs (AMD EPYC).", "phono3py and FourPhonon, phonon Boltzmann transport with three-phonon scattering and randomly sampled four-phonon processes, after a fit of force constants to given forces (12 atoms, 729 three-phonon q-points): 19 min on 16 vCPUs (Intel Xeon).", "Together these used 15 vCPU-hours."]}}